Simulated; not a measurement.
{"formula": "NaN3", "space_group": "R-3m", "property": "spin–orbit splittings at the band edges", "method": {"name": "r²SCAN with spin–orbit coupling", "program": "dft", "known_error": "In our tests on 11 semiconductors with no atom heavier than tellurium, r²SCAN's split-off energies were typically 5% under the measured ones (in Carrier and Wei, arXiv:cond-mat/0403409), while its gaps are usually too narrow, and its spin splittings have had only one test against measurement (Sakano et al., arXiv:1205.3005)."}, "notes": ["The bands, and so the gap, were made self-consistent with spin–orbit coupling, with no atom moved.", "The crystal has an inversion, which with time reversal keeps every level twofold, so no band's spins are split.", "Coordinates of k are in the reciprocal axes of the conventional cell.", "The remaining notes are on the crystal's structure and ground state.", "r²SCAN makes azides too stable beside N₂. So an azide can seem stable though the real one would release energy by giving off N₂.", "The gap in r²SCAN is typically 20 to 30% too narrow, by our tests."], "values": {"r²SCAN_gap_without_the_coupling_eV": 4.48, "r²SCAN_gap_with_the_coupling_eV": 4.47, "valence_top_at": "zone-boundary point k = (0, 0, 1.5)", "conduction_bottom_at": "zone-boundary point k = (0.5, 0, 0.5)", "valence_spin_splitting_meV": 0, "valence_spin_splitting_coefficient_α_eV_Å": 0, "conduction_spin_splitting_meV": 0, "conduction_spin_splitting_coefficient_α_eV_Å": 0}, "structure": {"cell": {"a": 3.61, "c": 15.251}, "sites": [["Na", "3a", 0, 0, 0], ["N", "3b", 0, 0, 0.5], ["N", "6c", 0, 0, 0.4231]], "relaxed_in": "r²SCAN", "starting_structure": "a measured one from the Crystallography Open Database"}, "ground_state": {"method": "r²SCAN", "program": "dft", "energy_above_hull_meV_per_atom": 0, "magnetic_order": "none"}, "notes_on_the_results": {"notes": ["Without the coupling, neither edge is a threefold level that lies clear of the other bands, so no split-off energy is given."]}, "run_times": {"this_property": ["r²SCAN+SOC single point with band energies (4 atoms, 196 k-points, with a search for the band edges over many further k-points): 8 s on 4 vCPUs (AMD EPYC)."]}}